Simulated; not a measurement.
{"reaction": "[TeF₂(OH)₂(H₂O)] + HF ⇌ [TeF₃(OH)(H₂O)] + H₂O", "what": "Exchange of hydroxide, oxide or water for HF, to give Te(IV) with 3 × fluoride, at a net charge of 0", "ligand": {"name": "fluoride", "as_a_neutral_molecule": "HF", "SMILES_without_its_movable_protons,_and_with_its_donors_numbered": "[F-:1]"}, "about": "An equilibrium in water at 25 °C and infinite dilution, of the sort that decides what wet etches, cleans and polishes dissolve and keep in solution. A complex here has one central atom, and is given in its lowest form found, with whatever number of bound waters that has. Ions and ligands are crossed to fill series, so many of these species would really precipitate, polymerise or react further, or form too slowly to be seen, and none of that is considered.", "series": ["Exchange of hydroxide, oxide or water for HF, to give M(IV) with 3 × fluoride, at a net charge of 0", "Exchange of hydroxide, oxide or water for L, with a charge of 0, to give Te(IV) with 3 × L, at a net charge of 0", "Exchange of hydroxide, oxide or water for HF, to give Te(IV) with n × fluoride, at a net charge of 0", "Exchange of hydroxide, oxide or water for HF, to give Te(IV) with 3 × fluoride, at a net charge of q"], "method": {"solvent": "There are two models of the water, both inside a continuum. The fuller one gives each solute 12 explicit outer waters, beyond any that are bound to its centre. The other has no outer waters. The continuum has no hydrogen bonds, and hydrates small or highly charged ions too weakly, so without outer waters a reaction that neutralises charge is often too favourable by many powers of ten.", "structures": "The learned potential OrbMol-v2, with a cheap continuum and corrections from DFT, searched the number of bound waters, the donors, the protons' places, the shape and the conformation. The lowest forms were then relaxed in B3LYP-D4 by PySCF, in C-PCM water with SMD's radii, with def2-SVP on H to F, def2-TZVP on heavier atoms (less the main groups' f functions), and diffuse functions on N, chalcogens and halogens. They were ranked by their free energy in ωB97M-V, the main method, less 8 kJ/mol for each bound water, which is our estimate of its gain from outer waters. The lowest was given outer waters, as were any close second and any likely form with one or two more bound waters, which may last only among outer ones. The lowest of those was then taken, by that method and the potential's vibrations, or by DFT's own where those were in doubt. It's used in every method. The model with no outer waters uses the form from which that cluster was begun, which needn't be its own lowest. Except under its clusters, a species is described below as it is with no outer waters.", "outer_waters": "The learned potential searched about 250 arrangements of the outer waters on that form, and B3LYP-D4 relaxed the whole of the likeliest cluster in which the solute keeps its protons and ligands. Its vibrations are from one-sided differences of DFT's forces, less the potential's estimate of their anharmonic error. A solute X has the chemical potential of X(H₂O)₁₂, less that of (H₂O)₁₂ at a twelfth of the liquid's concentration. One minimum so stands for the liquid's many arrangements. Bound waters may come off as it relaxes, which leaves more than 12 outer ones, and those further ones are subtracted at water's own chemical potential. The solute's conformation isn't searched again among the waters, so it may keep an inner hydrogen bond that they would really open. A free ligand, or an ion with only water's ligands, usually has the mean of two or three independent searches. Any CCSD(T) value with outer waters is ωB97M-V's, plus what CCSD(T) changes in the reaction without them, in which each proton is for this counted as H₃O⁺ less H₂O. There is none if a species has another form among the waters.", "free_energies": "All methods share the terms for nuclear motion: a rigid rotor with B3LYP-D4's unscaled harmonic vibrations, from differences of its forces, with Grimme's free-rotor entropy for modes under about 100 cm⁻¹. Small imaginary wavenumbers, which waters' nearly free turns often give, count as real. The terms include the spin's multiplicity and the symmetry number, which for a complex and its clusters is that of its donors on the nearest ideal polyhedron, halved if it's chiral and its ligand isn't. A linear complex has the whole molecule's, if that is larger. Other forms, conformers and orbital degeneracy aren't counted. Solutes are at 1 mol/L, and water is the pure liquid.", "energies": "Final energies are single points by PySCF, in the def2-TZVPD basis with density fitting, in SMD's continuum of water at 25 °C, with SMD18's radii for Br and I and at least 2 Å for each metal. Elements past Kr have def2's scalar-relativistic core potentials, and there is no other relativity, no spin–orbit coupling and no counterpoise correction. The second continuum is C-PCM, with 1.2 times the van der Waals radii (1.32 Å for H, and at least 2.4 Å for metals) and no surface tensions. The values in a vacuum are on the same structures. There most ions with two or more negative charges don't bind their last electrons, which only the basis holds in. CCSD(T) is a composite estimate of its basis limit in a vacuum, with ωB97M-V's solvation energy added: Hartree–Fock in quadruple zeta, MP2's correlation extrapolated from triple and quadruple zeta (both by PySCF), and Psi4's DLPNO-CCSD(T) less its local MP2 in triple zeta, with its normal cut-offs, but for a tight one on pairs and looser ones on triples. The bases are jun-cc-pV(n+d)Z for H, B to F and Al to Cl, cc-pwCVnZ for the d block, and aug-cc-pwCVnZ less its highest diffuse shell for the heavier p block, with core potentials from Cu on. The d block's outer cores and the heavier p block's d shells are correlated, and other cores are frozen. On 14 small reactions of ours, the local approximation was 0.014 eV (0.6% of their mean size) from canonical CCSD(T) on average, and at most 0.04 eV (3%), and bound every complex a little too weakly.", "water": "With outer waters, a water molecule's chemical potential is the step from (H₂O)₁₂ to (H₂O)₁₃, by the means of about 16 searches of each. Without them, it's that of one molecule in the continuum, at 55.34 mol/L.", "properties": "Charges, spins and Wiberg's bond orders are of ωB97M-V's orbitals in SMD, in intrinsic atomic orbitals that are built on the free atoms' Hartree–Fock orbitals. The frontier levels are that calculation's too, where the lowest empty one is often a diffuse state, and the dipole is about the centre of mass.", "tests": "Of 464 species that were searched again with twice the starts, 13 came out over 14 kJ/mol lower with outer waters, which is 2.5 powers of ten in a constant, and 13 as much higher. The largest fall was 25 kJ/mol. Of 925 searches of outer waters on ions that had several, 1 ended over 25 kJ/mol above their middle one, or the lower of two. Such a stray is left out, but wouldn't be noticed in a complex with a ligand, which nearly always has only one. In 189 reactions with no outer waters, ωB97M-V/def2-QZVPPD was 2.9 kJ/mol from the main method on average (4.2% of their free energies' mean size). In 189 reactions with no outer waters, ωB97M-V by Psi4 was 0.9 kJ/mol from the main method on average (1.3% of their free energies' mean size).", "runs": "The runs below include those on rival forms, whose warnings needn't apply to the forms that are used."}, "results": [{"model": "with 12 outer waters", "equation": "[TeF₂(OH)₂(H₂O)] + HF ⇌ [TeF₃(OH)(H₂O)] + H₂O", "known_error": "We found too few measured constants of this sort to check it. As a rough guide, this is the check of our binding constants. Against 553 binding constants that were measured, or follow from measured constants, ωB97M-V's values with 12 outer waters were 2.5 powers of ten off on average (50% of their mean size), with a mean error of +1.8.", "scatter": "Independent searches of one solute's outer waters scatter by about 6 kJ/mol, which here is a standard deviation of about 1.5 in the value.", "log₁₀ K of exchange": {"ωB97M-V": -0.4, "PBE0-D3(BJ)": -1.1, "r²SCAN-D4": -0.6}, "agreement": "The 3 methods agree in sign, and span 0.7. They share the structures and the model of the water, whose errors aren't in that spread."}, {"model": "with no outer waters", "equation": "[TeF₂(OH)₂] + HF ⇌ [TeF₃(OH)] + H₂O", "known_error": "We found too few measured constants of this sort to check it. As a rough guide, this is the check of our binding constants. Against 553 binding constants that were measured, or follow from measured constants, ωB97M-V's values with no outer waters were 9.3 powers of ten off on average (185% of their mean size), with a mean error of +9.3.", "log₁₀ K of exchange": {"ωB97M-V": 1.1, "PBE0-D3(BJ)": 0.7, "r²SCAN-D4": 1.4, "LC-ωPBE-D3(BJ)": 1.2, "CCSD(T)": 0.3}, "agreement": "The 5 methods agree in sign, and span 1.1, or 100% of ωB97M-V's value. They share the structures and the model of the water, whose errors aren't in that spread.", "in_another_continuum": {"ωB97M-V in C-PCM": -0.3}}], "free_energy's_parts_kJ_per_mol": {"ωB97M-V energy in a vacuum": -6.0, "ωB97M-V SMD solvation": -9.1, "B3LYP-D4 nuclear motion, with spin and symmetry": 9.0, "total with no outer waters": -6.1, "ωB97M-V change to the model with outer waters": 8.5, "total with 12 outer waters": 2.4}, "species": [{"species": "[TeF₂(OH)₂]", "spin": "singlet", "coordination_number": 4, "shape": "seesaw", "opposite_each_other": ["F and F"], "bonds_to_the_centre": [{"donor": "F", "B3LYP-D4_lengths_Å": [2.007, 2.041], "ωB97M-V_bond_orders": [0.47, 0.45]}, {"donor": "OH", "B3LYP-D4_lengths_Å": [1.951, 1.951], "ωB97M-V_bond_orders": [0.78, 0.78]}], "ωB97M-V_charges_e": {"Te": 2.23, "F, on average": -0.67, "OH, on average": -0.44}, "most_positive_proton": {"on": "O", "ωB97M-V_charge_e": 0.419, "B3LYP-D4_bond_length_Å": 0.977}, "ωB97M-V_levels_eV": {"highest filled": -11.307, "lowest empty": 0.228}, "ωB97M-V_dipole_D": 4.65, "ωB97M-V_SMD_solvation_energy_kJ_per_mol": -84.3, "CCSD_T1_diagnostic": 0.0165, "B3LYP-D4_zero_point_energy_kJ_per_mol": 78.3, "symmetry_number": 2, "searched": {"relaxations by the learned potential": 132, "constitutions ranked by DFT": 10, "forms that DFT began to relax": 6}, "other_forms": [{"form": "[TeF₂(OH)₂(H₂O)]", "spin": "singlet", "shape": "square pyramidal", "donors": {"F": 2, "OH": 2, "H₂O": 1}, "free_energy_above_it_with_no_outer_waters_kJ_per_mol": {"ωB97M-V": 9.9, "PBE0-D3(BJ)": 9.2, "r²SCAN-D4": 7.3, "LC-ωPBE-D3(BJ)": 12.4}}], "its_clusters_with_outer_waters": [{"its_form_in_this_cluster": {"form": "[TeF₂(OH)₂(H₂O)]", "spin": "singlet", "shape": "square pyramidal", "donors": {"F": 2, "OH": 2, "H₂O": 1}}, "hydrogen_bonds_given_to_the_outer_waters": 3, "hydrogen_bonds_taken_from_them": 2, "ωB97M-V_charge_on_them_e": 0.15, "B3LYP-D4_bonds_to_the_centre_Å": {"F": [2.04, 2.086], "OH": [1.94, 1.948], "H₂O": [2.702]}, "ωB97M-V_chemical_potential_less_that_with_no_outer_waters_kJ_per_mol": 11.1}]}, {"species": "HF", "spin": "singlet", "most_positive_proton": {"on": "F", "ωB97M-V_charge_e": 0.511, "B3LYP-D4_bond_length_Å": 0.936}, "ωB97M-V_most_negative_donor's_charge_e": -0.51, "ωB97M-V_levels_eV": {"highest filled": -14.327, "lowest empty": 2.126}, "ωB97M-V_dipole_D": 2.17, "ωB97M-V_SMD_solvation_energy_kJ_per_mol": -17.9, "CCSD_T1_diagnostic": 0.01, "B3LYP-D4_zero_point_energy_kJ_per_mol": 23.4, "symmetry_number": 1, "searched": {"relaxations by the learned potential": 88, "constitutions ranked by DFT": 1, "forms that DFT began to relax": 1}, "its_clusters_with_outer_waters": [{"hydrogen_bonds_given_to_the_outer_waters": 1, "hydrogen_bonds_taken_from_them": 2, "ωB97M-V_charge_on_them_e": 0.17, "ωB97M-V_chemical_potential_less_that_with_no_outer_waters_kJ_per_mol": -12.1}, {"hydrogen_bonds_given_to_the_outer_waters": 1, "hydrogen_bonds_taken_from_them": 1, "ωB97M-V_charge_on_them_e": 0.16, "ωB97M-V_chemical_potential_less_that_with_no_outer_waters_kJ_per_mol": -9.1}, {"hydrogen_bonds_given_to_the_outer_waters": 1, "hydrogen_bonds_taken_from_them": 2, "ωB97M-V_charge_on_them_e": 0.17, "ωB97M-V_chemical_potential_less_that_with_no_outer_waters_kJ_per_mol": -8.6}]}, {"species": "[TeF₃(OH)]", "spin": "singlet", "coordination_number": 4, "shape": "seesaw", "opposite_each_other": ["F and F"], "bonds_to_the_centre": [{"donor": "F", "B3LYP-D4_lengths_Å": [1.935, 2.001, 2.017], "ωB97M-V_bond_orders": [0.6, 0.49, 0.48]}, {"donor": "OH", "B3LYP-D4_lengths_Å": [1.929], "ωB97M-V_bond_orders": [0.83]}], "ωB97M-V_charges_e": {"Te": 2.32, "F, on average": -0.64, "OH": -0.41}, "most_positive_proton": {"on": "O", "ωB97M-V_charge_e": 0.427, "B3LYP-D4_bond_length_Å": 0.978}, "ωB97M-V_levels_eV": {"highest filled": -11.782, "lowest empty": -0.202}, "ωB97M-V_dipole_D": 5.0, "ωB97M-V_SMD_solvation_energy_kJ_per_mol": -80.5, "CCSD_T1_diagnostic": 0.0167, "B3LYP-D4_zero_point_energy_kJ_per_mol": 49.3, "symmetry_number": 1, "searched": {"relaxations by the learned potential": 176, "constitutions ranked by DFT": 8, "forms that DFT began to relax": 9}, "other_forms": [{"form": "[TeF₃(OH)(H₂O)]", "spin": "singlet", "shape": "square pyramidal", "donors": {"F": 3, "OH": 1, "H₂O": 1}, "free_energy_above_it_with_no_outer_waters_kJ_per_mol": {"ωB97M-V": 4.7, "PBE0-D3(BJ)": 2.3, "r²SCAN-D4": -0.5, "LC-ωPBE-D3(BJ)": 6.9}}, {"form": "[TeF₃(OH)(H₂O)₂]", "spin": "singlet", "shape": "pentagonal pyramidal", "donors": {"F": 3, "H₂O": 2, "OH": 1}, "free_energy_above_it_with_no_outer_waters_kJ_per_mol": {"ωB97M-V": 23.7, "PBE0-D3(BJ)": 25.5, "r²SCAN-D4": 17.6, "LC-ωPBE-D3(BJ)": 31.2}}], "B3LYP-D4_harmonic_wavenumbers_cm⁻¹": "131 169 231 254 267 349 460 484 564 638 1006 3690", "B3LYP-D4_atoms_Å": "Te 0.000 0.000 0.000; F -0.246 0.154 1.913; F 0.677 -1.841 0.471; F -0.296 1.979 0.028; O 1.855 0.527 -0.061; H 2.440 -0.254 0.015", "forms_compared_with_outer_waters": {"about": "Each is from its own search, and as DFT left it. Their free energies are by ωB97M-V and the learned potential's vibrations, and are unsure by about 10 kJ/mol. ", "forms": [{"form": "[TeF₃(OH)(H₂O)]", "spin": "singlet", "shape": "square pyramidal", "donors": {"F": 3, "OH": 1, "H₂O": 1}, "free_energy_kJ_per_mol": 0}, {"form": "[TeF₃(OH)(H₂O)₂]", "spin": "singlet", "shape": "octahedral", "donors": {"F": 3, "OH": 1, "H₂O": 2}, "free_energy_kJ_per_mol": 4}, {"form": "[TeF₃(OH)(H₂O)₂]", "spin": "singlet", "shape": "pentagonal pyramidal", "donors": {"F": 3, "H₂O": 2, "OH": 1}, "free_energy_kJ_per_mol": 5}]}, "its_clusters_with_outer_waters": [{"its_form_in_this_cluster": {"form": "[TeF₃(OH)(H₂O)]", "spin": "singlet", "shape": "square pyramidal", "donors": {"F": 3, "OH": 1, "H₂O": 1}}, "hydrogen_bonds_given_to_the_outer_waters": 3, "hydrogen_bonds_taken_from_them": 2, "ωB97M-V_charge_on_them_e": 0.2, "B3LYP-D4_bonds_to_the_centre_Å": {"F": [2.006, 2.038, 2.078], "OH": [1.925], "H₂O": [2.338]}, "ωB97M-V_chemical_potential_less_that_with_no_outer_waters_kJ_per_mol": 0.6}], "the_first_cluster's_B3LYP-D4_atoms_Å": "Te 0.000 0.000 0.000; F -1.072 -1.694 -0.076; F 1.645 -1.060 -0.571; F -1.636 0.884 0.927; O 0.452 -0.501 1.803; H 1.460 -0.517 1.978; O 2.964 -0.510 2.423; H 3.380 0.221 1.898; H 2.913 -0.211 3.365; O 3.967 3.730 2.294; H 3.052 3.520 2.595; H 4.504 3.731 3.101; O 2.438 0.183 5.015; H 2.752 1.040 5.340; H 1.463 0.294 4.890; O -0.240 0.361 4.356; H -0.138 0.116 3.410; H -0.599 1.262 4.338; O -0.844 3.986 3.790; H -0.854 4.063 4.757; H -1.559 3.335 3.573; O 4.152 -2.814 1.576; H 4.873 -3.045 2.180; H 3.745 -1.998 1.961; O 1.345 1.874 0.380; H 2.322 1.647 0.360; H 1.230 2.251 1.304; O -2.737 2.168 3.039; H -2.900 1.498 3.721; H -2.337 1.670 2.292; O 3.917 1.422 0.796; H 4.150 2.251 1.275; H 4.672 1.165 0.207; O 5.868 0.503 -0.851; H 5.634 -0.461 -0.873; H 6.754 0.539 -0.458; O 1.396 2.836 2.853; H 0.588 3.290 3.221; H 1.507 2.041 3.398; O 5.054 -2.097 -0.910; H 4.761 -2.385 -0.008; H 5.741 -2.730 -1.168"}], "run_times": ["a search by a learned potential (OrbMol-v2, with a cheap continuum), with single points and forces by B3LYP-D4 in C-PCM water in PySCF, 2 runs (12 to 13 atoms): 109 to 142 s each on 8 vCPUs (Intel Xeon).", "relaxation of the likeliest forms by B3LYP-D4 in C-PCM water, in PySCF, 2 runs (12 to 13 atoms): 229 to 235 s each on 8 vCPUs (AMD EPYC).", "a search by a learned potential (OrbMol-v2, with a cheap continuum), with single points by B3LYP-D4 in C-PCM water in PySCF, 2 runs (2 to 3 atoms): 18 to 21 s each on 8 vCPUs (AMD EPYC).", "relaxation of the likeliest forms by B3LYP-D4 in C-PCM water, in PySCF, 2 runs (2 to 3 atoms): 16 to 17 s each on 4 vCPUs (AMD EPYC).", "vibrations by B3LYP-D4 in C-PCM water, in PySCF, 7 runs (2 to 12 atoms): 5 to 421 s each on 4 vCPUs (AMD EPYC, Intel Xeon).", "def2-TZVPD single points in PySCF, in four functionals in SMD water, and in ωB97M-V also in C-PCM and a vacuum, 10 runs (2 to 12 atoms): 9 to 195 s each on 4 vCPUs (AMD EPYC).", "a search for forms with more bound waters by a learned potential (OrbMol-v2, with a cheap continuum), with single points by B3LYP-D4 in C-PCM water in PySCF, 2 runs (12 to 13 atoms): 36 to 38 s each on 8 vCPUs (Intel Xeon).", "a search of outer waters by a learned potential (OrbMol-v2, with a cheap continuum), 10 runs (38 to 49 atoms): 374 to 1,314 s each on 32 vCPUs (AMD EPYC, Intel Xeon).", "relaxation with outer waters by B3LYP-D4 in C-PCM water, in PySCF, 10 runs (38 to 49 atoms): 313 to 2,234 s each on 16 vCPUs (AMD EPYC, Intel Xeon).", "def2-TZVPD single points in PySCF, in three functionals in SMD water, 7 runs (42 to 49 atoms): 546 to 1,241 s each on 16 vCPUs (AMD EPYC, Intel Xeon).", "vibrations with outer waters by B3LYP-D4 in C-PCM water, in PySCF, 5 runs (38 to 43 atoms): 856 to 1,857 s each on 32 vCPUs (AMD EPYC).", "def2-TZVPD single points in PySCF, in three functionals in SMD water, 3 runs (38 atoms): 551 to 857 s each on 8 vCPUs (AMD EPYC, Intel Xeon)."]}